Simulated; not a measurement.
{"formula": "KFe2Br8", "space_group": "C2/m", "property": "electric field gradients and quadrupole couplings", "method": {"name": "r²SCAN+U+rVV10 (U = 2.5 eV on Fe)", "program": "dft", "known_error": "In our tests on 74 crystals, none a known magnet or with a U, 83 quadrupole couplings lay typically 10% from the measured ones, but small ones can be far off, and in four salts with nearly degenerate d orbitals Fe's Mössbauer splittings were mostly 1.6 to 3 times too large."}, "notes": ["The gradients are for atoms at rest. Vzz is the tensor's principal value of largest size. A coupling is the size of eQVzz/h, for the isotope's tabulated quadrupole moment Q (Stone, IAEA, INDC(NDS)-0833, 2021). A site's number counts its element's sites in the structure's order.", "The gradients are those of the magnetic state, whose order, uneven filling of the orbitals or slight distortion can give a site a gradient or an asymmetry that the structure's symmetry forbids. Where it makes a site's atoms differ, the largest is given. An NQR line leaves out the hyperfine field of that order, which would split it.", "The remaining notes are on the crystal's structure and ground state.", "In our tests on five chlorides and bromides, the gap in r²SCAN with a U was up to 1.5 eV too narrow.", "r²SCAN+U+rVV10 can choose the wrong magnetic order, or give one to a crystal that really has none."], "caution": "The crystal's structure or ground state is in some doubt; see the notes after the results.", "values": {"sites": {"K": {"Vzz_1e21_V_per_m2": -1.34, "asymmetry": 0.08, "isotope": "39K", "quadrupole_coupling_size_MHz": 1.96, "highest_NQR_line_MHz": 0.981}, "Fe": {"Vzz_1e21_V_per_m2": 4.69, "asymmetry": 0.14}, "Br1": {"Vzz_1e21_V_per_m2": 27.6, "asymmetry": 0.31, "Vzz_axis": "along c (towards a neighbouring Fe)", "isotope": "79Br", "quadrupole_coupling_size_MHz": 206, "highest_NQR_line_MHz": 105}, "Br2": {"Vzz_1e21_V_per_m2": 50.4, "asymmetry": 0.39, "Vzz_axis": "at 38° to its shortest bond (to Fe)", "isotope": "79Br", "quadrupole_coupling_size_MHz": 376, "highest_NQR_line_MHz": 193}, "Br3": {"Vzz_1e21_V_per_m2": 20.8, "asymmetry": 0.03, "Vzz_axis": "towards a neighbouring Fe", "isotope": "79Br", "quadrupole_coupling_size_MHz": 156, "highest_NQR_line_MHz": 77.8}}}, "structure": {"cell": {"a": 11.984, "b": 10.925, "c": 6.243, "beta": 100.68}, "sites": [["K", "2a", 0, 0, 0], ["Fe", "4i", 0.2403, 0, 0.6358], ["Br", "4i", 0.2581, 0, 0.2707], ["Br", "4i", 0.4394, 0, 0.782], ["Br", "8j", 0.1467, 0.1751, 0.7223]], "relaxed_in": "r²SCAN+U+rVV10 (U = 2.5 eV on Fe)", "starting_structure": "a calculated one from the Alexandria database"}, "ground_state": {"method": "r²SCAN+U+rVV10", "program": "dft", "energy_above_hull_meV_per_atom": 115, "magnetic_order": "antiferromagnetic"}, "notes_on_the_results": {"notes": ["By Löwdin's projections, Br1's p orbital along the axis of Vzz holds 1.67 electrons, and the two across it 1.90 each on average; Br2's p orbital along the axis of Vzz holds 1.46 electrons, and the two across it 1.89 each on average; Br3's p orbital along the axis of Vzz holds 1.71 electrons, and the two across it 1.89 each on average. These counts move charge from anions to cations, so they compare only between sites with like neighbours, and to about 0.03 electron. In our tests such counts followed large changes of a gradient, but not always those of about 10%.", "The remaining notes are on the crystal's structure and ground state.", "The crystal's relaxation moved far from the starting structure."]}, "run_times": {"this_property": ["r²SCAN+U+rVV10 single point with electric field gradients (22 atoms, 48 k-points, spin-polarised): 35 s on 16 vCPUs (AMD EPYC).", "r²SCAN+U+rVV10 single point (22 atoms, 48 k-points, spin-polarised): 56 s on 16 vCPUs (AMD EPYC).", "Together these used 24 vCPU-minutes."]}}